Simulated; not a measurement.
{"material": "amorphous Ge₂₃As₂₀In₆S₅₁", "nominal_atomic_percent": {"As": 20.0, "Ge": 23.0, "In": 6.0, "S": 51.0}, "how_its_cells_were_made": "A learned potential (a NEP) cooled 6 melts of about 100 atoms (starting temperature 1200 K) at 0.7 K/ps, under 0.3 GPa, and another, PET-MAD, annealed them. VASP, in r²SCAN+rVV10 without spin, then relaxed each glass's atoms and volume at 0 K. The melts were cooled under a load, which was chosen to bring six trial glasses near their measured densities. So fast a quench leaves more disorder than a real glass has, and the composition may really crystallise or unmix.", "cell": "Number 6 of 6. One cell's values scatter about the glass's.", "atoms_in_the_cell": {"As": 20, "Ge": 23, "In": 6, "S": 51}, "structure": {"method": "A learned potential's quench, last relaxed in r²SCAN+rVV10 by our DFT code.", "cubic_cell_side_angstrom": 13.702, "positions_angstrom": {"As": [[5.83, 3.15, 7.22], [12.14, 1.88, 7.45], [1.56, 11.09, 9.56], [8.65, 5.18, 8.11], [12.21, 7.02, 11.07], [5.64, 12.36, 13.67], [7.86, 11.52, 0.85], [8.26, 5.48, 5.7], [10.44, 6.2, 4.77], [11.9, 10.89, 9.05], [8.48, 2.7, 7.66], [0.18, 5.67, 12.35], [11.46, 4.15, 5.85], [11.13, 5.03, 8.16], [10.68, 2.79, 9.07], [11.06, 9.69, 5.83], [9.23, 3.21, 5.33], [11.9, 12.04, 3.48], [13.28, 12.02, 10.79], [0.16, 10.78, 7.49]], "Ge": [[4.04, 3.5, 5.37], [8.23, 0.21, 1.18], [12.07, 5.56, 0.38], [2.52, 6.67, 6.15], [4.45, 12.04, 6.49], [2.34, 10.83, 0.23], [13.57, 13.34, 0.82], [7.24, 10.35, 8.02], [1.58, 6.8, 8.94], [1.77, 2.19, 2.24], [3.12, 8.65, 3.06], [1.72, 13.4, 8.59], [7.9, 7.65, 1.74], [11.16, 2.24, 0.68], [6.85, 6.84, 11.96], [10.2, 12.46, 8.2], [9.28, 9.82, 4.16], [5.34, 1.71, 2.48], [3.87, 7.42, 11.75], [8.19, 11.87, 11.0], [2.91, 1.95, 8.46], [9.67, 5.35, 13.5], [6.98, 9.38, 4.84]], "In": [[5.05, 3.67, 10.76], [5.05, 5.32, 1.94], [1.06, 2.14, 11.84], [7.33, 1.76, 12.96], [13.32, 9.1, 0.59], [1.18, 5.91, 2.69]], "S": [[1.87, 3.24, 0.34], [11.53, 8.53, 12.58], [2.78, 7.1, 1.3], [8.86, 6.03, 11.51], [2.95, 8.15, 7.78], [13.59, 8.11, 9.58], [0.65, 12.84, 6.66], [8.3, 9.92, 9.93], [1.51, 3.76, 3.81], [2.57, 5.76, 10.6], [0.06, 0.77, 2.71], [6.36, 7.76, 3.36], [8.47, 11.79, 6.86], [4.87, 4.66, 8.53], [11.36, 7.55, 6.33], [6.82, 0.13, 2.94], [5.25, 11.2, 8.44], [4.51, 10.39, 13.68], [1.82, 13.01, 13.49], [4.31, 5.85, 5.2], [9.76, 8.77, 2.21], [8.23, 5.44, 1.54], [9.66, 11.96, 3.7], [10.15, 0.93, 2.15], [5.87, 3.3, 3.92], [1.12, 5.34, 7.29], [13.25, 3.93, 11.07], [3.37, 0.77, 2.95], [7.06, 8.42, 6.87], [1.47, 10.31, 2.23], [3.35, 1.79, 10.86], [9.26, 13.53, 9.95], [13.66, 0.47, 9.98], [9.28, 11.31, 12.84], [6.19, 12.79, 11.53], [1.29, 9.53, 12.53], [7.04, 8.44, 13.55], [12.49, 0.95, 13.04], [5.17, 5.46, 12.63], [5.31, 2.58, 0.46], [5.78, 7.68, 10.27], [7.25, 2.65, 10.75], [12.57, 10.0, 4.12], [12.16, 11.6, 1.14], [12.68, 7.03, 2.02], [12.11, 3.82, 1.86], [9.79, 3.13, 12.87], [1.3, 7.69, 4.55], [10.87, 0.22, 6.64], [5.5, 11.03, 4.7], [5.06, 1.15, 7.93]]}}, "density": {"method": "The volume that VASP's r²SCAN+rVV10 gave after the learned potential's quench.", "known_error": "It was about 4% under the measured density in 32 chalcogenide glasses and films.", "g_per_cm3": 3.55}, "thermal_conductivity": {"method": "Calculated by the harmonic theory of Allen and Feldman, in r²SCAN+rVV10 without spin, by our plane-wave PAW DFT code. That relaxed the cell's atoms again at its volume, to 0.003 eV/Å, and found its force constants by perturbation theory, at 300 eV and Γ. They were interpolated to 4×4×4 wavevectors, with the long-ranged forces of the Born charges. A mode's diffusivity sums its couplings to the others by the heat flux, and we gave that sum's delta function a Gaussian's standard deviation of 0.56 meV, which is four spacings of the lower half of the modes. The modes have Bose–Einstein statistics, and the structure is frozen at every temperature. Anharmonicity, the long free paths of sound waves, any electrons' heat and a film's interfaces are left out.", "known_error": "It usually reads low, and it failed its check on changes. For about 35 chalcogenide glasses and films at room temperature, it gave a median of about 0.75 of the measured value, and 0.6 to 1.15 for eight in ten. Most bulk selenides read about 0.7, as did Ge₂Sb₂Te₅, the best-measured film, while one laboratory's films and two Te-rich glasses mostly read high. It followed the changes among bulk Ge–Ga–Se glasses, but among like tellurides it did worse than assuming none. Other temperatures are unchecked, and many such glasses soften or crystallise below 600 K.", "at_300_k_w_per_m_k": 0.204, "along_x_y_and_z_at_300_k_w_per_m_k": [0.217, 0.203, 0.191], "by_temperature_w_per_m_k": {"100 K": 0.166, "150 K": 0.185, "200 K": 0.195, "250 K": 0.2, "300 K": 0.204, "400 K": 0.207, "500 K": 0.209, "600 K": 0.21}}, "dielectric_response": {"method": "Perturbation theory in r²SCAN+rVV10 by our DFT code, on one shifted k-point, with the ions' part from the harmonic modes at Γ. One soft mode can dominate that part in a cell.", "known_error": "These weren't checked against measurements, and defect levels in a quenched cell's gap can inflate them. In 99 chalcogenide cells the electronic constant was a median 6% above that of a method in VASP, and the static one 9%. In this cell, the program warned that the k-points may be too few for this response.", "electronic_dielectric_constant": 7.9, "static_dielectric_constant": 14.0, "mean_born_charges_e": {"As": 0.61, "Ge": 2.42, "In": 2.95, "S": -1.68}}, "run_times": ["r²SCAN+rVV10 relaxation, perturbation theory with a field and Allen–Feldman sums in our DFT code (100 atoms): 592 s on 16 vCPUs (AMD EPYC)."]}